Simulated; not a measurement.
{"formula": "Ta3Ge", "space_group": "I-4", "property": "dilute substitutional solute", "of": {"solute": "Se"}, "method": {"name": "r²SCAN supercell, relaxed in a fixed cell and corrected for its strain", "program": "dft", "known_error": "In pure non-magnetic metals, plain r²SCAN missed 22 measured heats of solution by 0.13 eV on average and up to 0.5, 32 changes of volume by 0.6 Å³ and up to 3.8, with transition metals' the worst, and 18 bindings with a vacancy by 0.07 eV and up to 0.2, and all three heats at saturation were 0.3 to 0.7 eV too high; no compound was checked."}, "notes": ["One atom of Se took the place of one of Ge or Ta in a supercell of 48 atoms that repeats every 10.4 Å, and the atoms were relaxed in the fixed cell. Each of four unlike sites was calculated.", "An element's sites are numbered in the order in which the structure lists them.", "The values leave out spin–orbit coupling.", "The remaining notes are on the crystal's structure and ground state.", "A real form can lie above another if it is made at high pressure or temperature. DFT can also misrank two forms, as r²SCAN puts rutile above anatase, and hcp Co above bcc."], "structure": {"cell": {"a": 10.354, "c": 5.157}, "sites": [["Ta", "8g", 0.0152, 0.1441, 0.2404], ["Ta", "8g", 0.084, 0.5986, 0.0205], ["Ta", "8g", 0.1893, 0.7151, 0.4903], ["Ge", "8g", 0.0271, 0.2093, 0.7366]], "relaxed_in": "r²SCAN", "starting_structure": "a calculated one from the Materials Project"}, "values": {"replaces": "Ge", "heat_of_solution_from_its_element_eV": -0.87, "chemical_potential_of_the_replaced_atom_for_that_heat_from_its_element_eV": -1.24, "heat_of_solution_at_saturation_eV": 0.76, "change_of_volume_Å3_per_solute_atom": -0.9}, "ground_state": {"method": "r²SCAN", "program": "dft", "energy_above_hull_meV_per_atom": 19, "magnetic_order": "none"}, "notes_on_the_results": {"notes": ["Its heat of solution on Ge is −0.87 eV, counted from trigonal Se (space group P3_121), so dissolving it gives off heat. That is for the growth of the host that favours the solute most, with a chemical potential, counted from the element at 0 K, of −1.24 eV for Ge, in equilibrium with elemental Ta. The heat would be 1.05 eV on Ta2, 1.47 eV on Ta1 and 1.53 eV on Ta3, in the growth that favours each. So those differences needn't be site preferences. The Se prefers the site of Ge to that of Ta2 by 2.01 eV where the host is grown poorest in Ge, and the site of Ge to that of Ta2 by 1.65 eV where it is poorest in Ta. At saturation the heat on Ge is 0.76 eV, with chemical potentials, counted from the elements at 0 K, of −1.63 eV for Se and −1.24 eV for Ge, in equilibrium with solid Ta₃Se from our own calculations. That heat depends on how stable solid Ta₃Se really is, for which only a predicted structure was used. The higher the heat at saturation, the less dissolves.", "With the Se on Ge, relaxing moves the nearest atoms: 9 Ta by 0.01 Å outwards on average. The Se ends 0.03 Å off the site, and as nearest neighbours has 9 Ta at 2.62 to 2.99 Å. By the cell's stress and the host's bulk modulus, each atom of Se would shrink the crystal by 0.9 Å³, or 5% of a mean atom's volume. This state has no moments, and no run started with one on the solute.", "On Ta2 the Se would change the volume by +1.7 Å³, ends 0.74 Å off the site, and has 6 Ta at 2.54 to 2.99 Å and 1 Ge at 3.02 Å. On Ta1 it would change the volume by +5.0 Å³, ends 0.85 Å off the site, and has 5 Ta at 2.53 to 2.92 Å and 2 Ge at 2.62 to 2.77 Å. On Ta3 it would change the volume by +2.5 Å³, ends 0.76 Å off the site, and has 6 Ta at 2.50 to 2.86 Å and 2 Ge at 2.85 to 2.91 Å.", "No site between the atoms was calculated. Each cell was relaxed again after the Se had been pushed 0.3 Å off its place, so that no symmetry could hold it. That gained no more than 0.02 eV. A lower form may still have been missed. Zero-point motion and the entropy of vibrations are left out.", "The remaining notes are on the crystal's structure and ground state.", "The crystal lies 19 meV per atom above another structure of this formula, one from the Materials Project in space group P4_2/n."]}, "run_times": {"this_property": ["Choice of a supercell: 2 s on 16 vCPUs (AMD EPYC).", "r²SCAN single point (16 atoms, 600 k-points): 93 s on 16 vCPUs (AMD EPYC).", "r²SCAN single point, 10 runs: from 71 s (16 atoms, 600 k-points) to 4.3 min (48 atoms, 200 k-points) on 16 vCPUs (AMD EPYC), summing to 26 min.", "r²SCAN relaxation in a fixed cell, 12 runs (48 atoms, 3×3×3 k-mesh): from 47 s (4 steps) to 2.2 min (11 steps) on 16 vCPUs (AMD EPYC), summing to 15 min.", "Together these used 11 vCPU-hours.", "Its runs, timed or not, include those on the perfect crystal, but not any shared ones behind its elements' energies and its competing phases."]}}